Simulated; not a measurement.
{"formula": "Ti2CuZn3", "space_group": "Pmm2", "property": "magnetic ground state among collinear orders", "method": {"name": "r²SCAN", "program": "dft", "known_error": "On metals with no moment on V to Ni or in an f shell in our tests, it told rightly whether a magnet has a net moment or is an antiferromagnet in 4 of 7, gave moments to 7 of 18 that have no magnetic order, and made weak magnets' moments several times too large. Its competing phases and elements may have used any of our builds. Put on one zero, their energies agreed within 0.13 meV per atom in nine of ten, but about one magnetic run in fifty ended in another state."}, "notes": ["The moments are spins alone, and a site's is that within a sphere whose radius is about 0.4 of its atom's shortest bond.", "A label such as Ti1 counts that element's sites, in the structure's order.", "The polarisation is averaged over about 0.1 eV.", "r²SCAN can give a metal moments that are too large, or that the real one lacks, and can choose the wrong order."], "caution": "Some of these results are doubtful; see the notes after them.", "values": {"magnetic_order": "ferrimagnetic", "kind_of_order_is_decided_in_this_method": false, "net_moment_μB_per_formula_unit": 0.89, "magnetisation_T": 0.12, "site_moments_μB": {"Ti1": [0.67, -0.67], "Ti2": 0.64, "Cu": [0.05, 0.02]}, "spin_polarisation_at_fermi_level_percent": 0, "list_of_orders": [{"order": "the ground state's order (spins opposed in half of the Ti1–Ti2 pairs at 4.09 Å, none of the Ti2–Ti2 pairs at 4.21 Å and none of the Ti1–Ti1 pairs at 7.30 Å)", "energy_meV_per_magnetic_atom": -3.6}, {"order": "spins opposed in half of the Ti1–Ti2 pairs at 4.09 Å, all of the Ti2–Ti2 pairs at 4.21 Å and none of the Ti1–Ti1 pairs at 7.30 Å", "energy_meV_per_magnetic_atom": -2.5}, {"order": "spins opposed in half of the Ti1–Ti2 pairs at 4.09 Å, all of the Ti2–Ti2 pairs at 4.21 Å and all of the Ti1–Ti1 pairs at 7.30 Å", "energy_meV_per_magnetic_atom": -1.6}, {"order": "parallel spins", "energy_meV_per_magnetic_atom": 0}]}, "structure": {"cell": {"a": 2.842, "b": 4.209, "c": 7.296}, "sites": [["Ti", "1a", 0, 0, 0], ["Ti", "1b", 0, 0.5, 0.4811], ["Cu", "1c", 0.5, 0, 0.324], ["Zn", "1c", 0.5, 0, 0.6549], ["Zn", "1d", 0.5, 0.5, 0.158], ["Zn", "1d", 0.5, 0.5, 0.8226]], "relaxed_in": "r²SCAN", "starting_structure": "a calculated one from the Alexandria database"}, "ground_state": {"method": "r²SCAN", "program": "dft", "energy_above_hull_meV_per_atom": 55}, "notes_on_the_results": {"notes": ["By their coarse meshes of k-points, the list's energies can be several meV off.", "The magnetic order is undecided, since the lowest states are too close to rank with confidence. One of them has opposed spins and no net moment, and the values are for another. Spins are parallel out to 2.84 Å, and opposed in half of the Ti1–Ti2 pairs at 4.09 Å and in all of the Ti1–Ti1 pairs at 4.21 Å.", "This is the lowest state found from 20 collinear starts. The list's distances and energies, per Ti, are from rougher runs with fewer k-points, on the structure relaxed from parallel spins. With the full k-points, and relaxed only where that promised a gain, this state lies 3.8 meV per Ti below parallel spins. Relaxing this order promised next to no gain, so its structure is the one to which the parallel start relaxed. The list leaves out further states, from −1.2 up."]}}